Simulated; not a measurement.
{"formula": "GeSi2As4", "space_group": "I-42m", "property": "spin–orbit splittings at the band edges", "method": {"name": "r²SCAN with spin–orbit coupling", "program": "dft", "known_error": "In our tests on 11 semiconductors with no atom heavier than tellurium, r²SCAN's split-off energies were typically 5% under the measured ones (in Carrier and Wei, arXiv:cond-mat/0403409), while its gaps are usually too narrow, and its spin splittings have had only one test against measurement (Sakano et al., arXiv:1205.3005)."}, "notes": ["The bands, and so the gap, were made self-consistent with spin–orbit coupling, with no atom moved.", "Coordinates of k are in the reciprocal axes of the conventional cell."], "caution": "Some of these results are doubtful; see the notes after them.", "values": {"r²SCAN_gap_without_the_coupling_eV": 0.26, "r²SCAN_gap_with_the_coupling_eV": 0.17, "valence_top_at": "Γ", "conduction_bottom_at": "zone-boundary point k = (0, 0, 1)", "valence_spin_splitting_meV": 0, "valence_spin_splitting_coefficient_α_eV_Å": "under 0.05", "conduction_spin_splitting_meV": 0, "conduction_spin_splitting_coefficient_α_eV_Å": 0.11}, "structure": {"cell": {"a": 5.351, "c": 10.92}, "sites": [["Ge", "2a", 0, 0, 0], ["Si", "4d", 0, 0.5, 0.25], ["As", "8i", 0.2219, 0.2219, 0.3837]], "relaxed_in": "r²SCAN", "starting_structure": "a calculated one from the Alexandria database"}, "ground_state": {"method": "r²SCAN", "program": "dft", "energy_above_hull_meV_per_atom": 70, "magnetic_order": "none"}, "notes_on_the_results": {"notes": ["r²SCAN's gap with the coupling, 0.17 eV, is well under HSE06's with spin–orbit coupling, 0.47, which can make the spin splittings many times too large.", "Without the coupling, the valence edge at Γ has three levels within 338 meV. With it, the second pair of levels there lies 138 meV lower than the first, and the third 478 meV lower. The closest fit to one threefold level has a split-off energy of 262 meV. That doesn't count as a value, since levels so far apart may be unrelated, and fit by chance.", "Without the coupling, the conduction edge isn't a threefold level that lies clear of the other bands, so it gets no split-off energy.", "Spins at the valence edge: the band's two branches lie within 1 meV of each other. Near Γ they have no splitting that is linear in k, or one with a coefficient under 0.05 eV Å. The fit gives about 0.038, which is too small to be resolved here.", "Spins at the conduction edge: the band's two branches lie within 1 meV of each other. Near the zone-boundary point k = (0, 0, 1) they part by 2αk, with a linear coefficient α of 0.11 eV Å across [0 0 1] and next to nothing along it. The spins turn the opposite way to k as k goes round the point, in Dresselhaus's pattern. Their component along any one axis makes up at most 50% of their squared length, with each direction of k weighted by its splitting squared. Rashba's pattern makes up 0% of the spins' squared length, with the same weights.", "The remaining notes are on the crystal's structure and ground state.", "In r²SCAN, a gap as narrow as this crystal's is often half the real one, or less."]}, "run_times": {"this_property": ["r²SCAN+SOC single point with band energies (7 atoms, 5×5×5 k-mesh, with a search for the band edges over many further k-points): 11 s on 16 vCPUs (AMD EPYC)."]}}